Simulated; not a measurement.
{"formula": "SiC", "space_group": "P6_3mc", "property": "point defect", "of": {"defect": "Fe on Si's site", "site": ["Si", "2b", "1/3", "2/3", 0.2501]}, "method": {"name": "r²SCAN supercell at one k-point, searched from several starting structures in PBEsol, corrected for its size, and set against HSE06's band edges, with the energies of the states that are stable or nearly so from a larger supercell of 184 atoms", "program": "VASP 6.6.1, with our DFT code for the band edges and the permittivity, and pydefect 0.10.1 for the correction", "known_error": "Twenty-nine levels of Ti to Cu, nearly all in tetrahedral semiconductors, were 0.2 eV from measured ones on average, but both in gaps of over 3.5 eV were 0.8 too high; formation energies were 0.5 eV off for Schottky and Frenkel pairs, nearly all in halides, and a like calculation of neutral oxygen vacancies was 0.8 eV off; those tests had no larger supercell. This method failed a later check on 3d metals on a host atom's site, though it would have passed without the cases in Ge. It missed 8 of 35 measured levels, and we allowed at most a fifth. With each missed one put at a band edge, it was off by 19% of the gap on average, and a guess of mid-gap by 23%. That leaves out 10 more, which it hadn't been run for. Of the 19 in hosts other than Ge it missed 1, and was off by 10%, against that guess's 24%."}, "notes": ["The remaining notes are on the crystal's structure and ground state.", "A crystal with this formula and space group has been made, but this one began from another, predicted structure, and needn't have the same arrangement of atoms.", "The gap in r²SCAN is typically 20 to 30% too narrow, by our tests."], "caution": "Some of these results are doubtful; see the notes after them.", "structure": {"cell": {"a": 3.078, "c": 10.076}, "sites": [["Si", "2a", 0, 0, 0], ["Si", "2b", "1/3", "2/3", 0.2501], ["C", "2a", 0, 0, 0.1874], ["C", "2b", "1/3", "2/3", 0.4381]], "relaxed_in": "r²SCAN", "starting_structure": "a calculated one from the Alexandria database"}, "values": {"host_band_gap_eV": 3.14, "stable_charges": [2, 1, 0, -1, -2], "transition_levels": [{"charges": "+2/+1", "above_valence_band_eV": 0.35, "below_conduction_band_eV": 2.79}, {"charges": "+1/0", "above_valence_band_eV": 0.92, "below_conduction_band_eV": 2.22}, {"charges": "0/-1", "above_valence_band_eV": 1.43, "below_conduction_band_eV": 1.71}, {"charges": "-1/-2", "above_valence_band_eV": 3.13, "below_conduction_band_eV": 0.01}], "formation_energy_with_fermi_level_at_valence_band_top_eV": {"+2": 2.03, "+1": 2.38, "0": 3.3, "-1": 4.73, "-2": 7.86}, "formation_energy_with_fermi_level_in_mid_gap_eV": 3.16, "growth_for_these_energies": {"favours_the_defect": "most", "chemical_potentials_from_elements_at_0_K_eV": {"Fe": -0.09, "Si": -0.6}, "in_equilibrium_with": ["elemental C", "solid Fe₃Si from our own calculations"]}, "unpaired_electrons": {"+2": 2, "+1": null, "0": 0, "-1": 5, "-2": 4}, "capture_of_a_carrier": {"charge_before": 1, "captures": "electron", "zero_phonon_line_eV": 2.22, "relaxation_energy_eV": 0.23, "mean_phonon_energy_meV": 85, "huang_rhys_factor": 2.7, "classical_barrier_to_nonradiative_capture_eV": 4.26, "emission_peak_if_radiative_eV": 1.99, "emission_width_at_300_K_eV": 0.34}}, "ground_state": {"method": "r²SCAN", "program": "our DFT code", "energy_above_hull_meV_per_atom": 0, "magnetic_order": "none"}, "notes_on_the_results": {"notes": ["Charges from +2 to −4 were calculated, in a supercell of 96 atoms whose images lie 10.1 Å apart. There, at one mean-value k-point, away from Γ, VASP relaxed 74 defect structures with PBEsol, and then, with r²SCAN, the best at each charge that the defect held. A relaxation stops, often at its first step in the second functional, once it is predicted to gain under 4 meV more in the first or 8 meV in the second, and that gain is counted. One that runs out of steps may have up to 50 meV left. The size correction (after Kumagai and Oba) uses a static permittivity of 9.8 to 10.4 by axis. Each of two sites of Si had its own search through the charges. The numbers here are for the site Si2, on which the defect costs least in r²SCAN, to within 0.05 eV, at a charge of 0.", "Aligned by the mean electrostatic potential, HSE06's valence-band top lies 0.49 eV below r²SCAN's, and its conduction-band bottom 0.04 eV above r²SCAN's, whose gap is 2.61 eV with the supercell's settings. Unless it is said below, a deep level stays put while those edges move, so its depth changes by that edge's shift.", "With r²SCAN, VASP also relaxed the states that are stable or nearly so in a larger supercell, of 184 atoms whose images lie 13.0 Å apart, and corrected them likewise. That changed their energies by −0.05 eV at +2, −0.03 eV at +1, −0.03 eV at 0, −0.02 eV at −1 and −0.04 eV at −2. The results include those changes, while the structures, the relaxation that follows a capture and any other state's energy are the first cell's. Counting from the valence-band top, the first cell alone gave (+2/+1) at 0.33 eV; (+1/0) at 0.92 eV; (0/−1) at 1.43 eV; (−1/−2) at 3.14 eV.", "At a charge of −2, with four unpaired electrons and 93% of the atoms' spin on one Fe, it has 4 C at 2.02 Å, where Si had 4 C at 1.89 Å. At a charge of −1, with five unpaired electrons and 86% of the atoms' spin on one Fe, it has 4 C at 2.00 Å, where Si had 4 C at 1.89 Å. At a charge of 0, it has 4 C at 1.90 Å, where Si had 4 C at 1.89 Å. At a charge of +1, with one unpaired electron and 82% of the atoms' spin on one Fe, it has 4 C at 1.89 Å, where Si had 4 C at 1.89 Å. At a charge of +2, with two unpaired electrons and 85% of the atoms' spin on one Fe, it has 4 C at 1.88 Å, where Si had 4 C at 1.89 Å.", "At a charge of +1 the defect can capture an electron from the conduction-band bottom, which frees 2.22 eV. The atoms then move, by 0.5 amu^½ Å in mass-weighted distance, and give 0.23 eV to phonons, so the emission peaks at 1.99 eV. Of that relaxation, 0.10 eV is the correction for the cell's size, mostly for the ions' polarisation beyond it. The motion and its forces are only those within the cell. By the forces that set off that motion, the phonons' mean energy is 85 meV, and so the Huang–Rhys factor is 2.7. That makes the band 0.33 eV wide at half its height in the cold, and 0.34 eV at 300 K. The two states' parabolas cross 4.3 eV up, which is the classical barrier to capture without light. Any error in HSE06's gap passes into these energies. Stiff modes rule the phonons' mean energy, so the Huang–Rhys factor is a lower bound. This isn't the light of a transition within Fe's own d or f shells, which wasn't calculated. In our tests in GaN, this method's emission peaks were 0.15 to 0.9 eV too low.", "Where Fe has a partly filled d or f shell, its levels are less sure, since r²SCAN misplaces such a shell. The spin isn't settled, since in the first supercell, with three unpaired electrons the charge of +1 lies only about 0.10 eV higher than with one. That near the conduction-band bottom, and at so high a charge, (−1/−2) may not lie in the gap at all, given the error of the correction for the cell's size.", "The levels on the other site are only for information, and are from r²SCAN's energies in the first supercell, counted from HSE06's valence-band top. On Si1 it costs 0.04 eV more in mid-gap, and has (+2/+1) at 0.31 eV; (+1/0) at 0.92 eV; (0/−1) at 1.44 eV.", "With the Fermi level at the valence-band top, the formation energy is 12.06 eV at a charge of −3 and 16.61 eV at −4. By these runs those charges are never stable, and in a larger cell the defect may not keep them.", "The level (+2/+1) lies inside r²SCAN's own valence band, and would leave the gap if it moved with that edge to HSE06's. The level (−1/−2) lies inside r²SCAN's own conduction band, and would leave the gap if it moved with that edge to HSE06's. Only the nearest neighbours are listed, so longer bonds may be left out. An element's sites are numbered in the order in which the structure lists them. HSE06 often makes so wide a gap too narrow, by a few tenths of an eV or, in the widest, by over 2 eV, so levels may lie further from one edge or both than is given, and one just inside the true gap may be missed. The edges' error also passes into the formation energies of charged states, and of those with a shallow or localised carrier.", "This defect has no settled list of stable charges in HSE06, so the functionals aren't compared on those, or on whether it has donor or acceptor levels. Of the levels that can be compared, (−1/−2) differs most: r²SCAN and HSE06 put it 100% and 91% of the way up their gaps, and differ by 9% of the gap. Levels that aren't settled in HSE06 are left out of this comparison, and the functionals may differ more on those. These results aren't independent: the hybrid starts from r²SCAN's structures and spins and tries no other charge, and r²SCAN takes HSE06's band edges. The defect wasn't calculated in DD-RSH-CAM.", "Across a series of dopants on Si's site in this crystal, r²SCAN, HSE06 and DD-RSH-CAM agree on the trend of the levels that all three give as values. Among 8 dopants, 39 pairs of those levels have the same charges and lie at least 5% of the gap apart in some functional, and all three put 39 of these pairs in the same order. That leaves out any level that one of them doesn't settle, on which they may agree less. On whether a dopant can turn positive, negative, both or neither anywhere in the gap, they agree for 6 of the 8 whose stable charges all three give."]}, "run_times": {"this_property": ["Our DFT code, r²SCAN single point (8 atoms, 192 k-points): 10 s on 4 vCPUs (Intel Xeon).", "Our DFT code, HSE06 single point with band energies (8 atoms, 192 k-points, bands at 2 k-points): 10 s on 16 vCPUs (Intel Xeon).", "Our DFT code, r²SCAN single point with band energies (8 atoms, 300 k-points, bands at 4 k-points): 7 s on 4 vCPUs (Intel Xeon).", "Our DFT code, r²SCAN DFPT Γ-point phonons, permittivity and Born charges with their ground state (8 atoms, 192 k-points, further k-points of its own for the field's response): 13 s on 16 vCPUs (Intel Xeon).", "pydefect, finite-size charge corrections, 81 runs: 2 to 3 s each on 4 vCPUs, summing to 3.1 min.", "Its runs, timed or not, include those on the perfect crystal, and any on an element, but not those behind its hull of competing phases."]}}